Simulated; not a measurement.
{"formula": "Ca2SnO2Se2", "space_group": "C2/m", "property": "elastic stiffness", "method": {"name": "r²SCAN, from the stresses under strains of about 1% with the atoms relaxed, at 0 K", "program": "dft", "known_error": "In our tests of r²SCAN on semiconductors and insulators without moments, the bulk modulus was typically 6% from the measured one (167 crystals), and the shear modulus 4%, mostly too high (57)."}, "notes": ["The constants are the independent ones, in Voigt's notation, with x along a and y in the plane of a and b.", "The values leave out spin–orbit coupling.", "The remaining notes are on the crystal's structure and ground state.", "The gap in r²SCAN is typically 20 to 30% too narrow, by our tests."], "values": {"bulk_modulus_GPa": null, "shear_modulus_GPa": null, "young_modulus_GPa": null, "poisson_ratio": null, "elastically_stable": false, "elastic_constants_GPa": {"C11": 115, "C12": 30.1, "C13": 42.0, "C22": 125, "C23": 28.6, "C33": 81.7, "C44": 3.2, "C55": 39.2, "C66": 18.1, "C15": -12.2, "C25": 0.5, "C35": -4.1, "C46": 12.3}, "density_g_per_cm3": 4.7}, "structure": {"cell": {"a": 11.909, "b": 3.818, "c": 7.106, "beta": 121.85}, "sites": [["Ca", "4i", 0.1965, 0, 0.7574], ["Sn", "2a", 0, 0, 0], ["O", "4i", 0.1886, 0, 0.0773], ["Se", "4i", 0.4398, 0, 0.6857]], "relaxed_in": "r²SCAN", "starting_structure": "a calculated one from the Alexandria database"}, "ground_state": {"method": "r²SCAN", "program": "dft", "energy_above_hull_meV_per_atom": 58, "magnetic_order": "none"}, "notes_on_the_results": {"notes": ["The crystal is mechanically unstable, and has no moduli: a strain in the proportions ε₄ = 1, ε₆ = −0.6 lowers its energy."]}, "run_times": {"this_property": ["r²SCAN relaxation in a fixed cell for the elastic constants, 5 runs (7 atoms, 135 k-points): from 19 s (2 steps) to 45 s (6 steps) on 4 vCPUs (Intel Xeon), summing to 3.0 min.", "r²SCAN relaxation in a fixed cell for the elastic constants, 4 runs (7 atoms, 135 k-points): from 12 s to 21 s (both of those: 5 steps) on 16 vCPUs (Intel Xeon), summing to 58 s.", "Together these used 28 vCPU-minutes."]}}